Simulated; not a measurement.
{"formula": "C15H12F2N4O", "space_group": "P-1", "property": "electric field gradients and quadrupole couplings", "method": {"name": "r²SCAN+rVV10", "program": "dft", "known_error": "In our tests on 74 crystals, 83 quadrupole couplings of various elements lay typically 10% from the measured ones, and within 25% four times in five, though small ones can be far off."}, "notes": ["The gradients are for atoms at rest. Vzz is the tensor's principal value of largest size. A coupling is the size of eQVzz/h, for the isotope's tabulated quadrupole moment Q (Stone, IAEA, INDC(NDS)-0833, 2021). A site's number counts its element's sites in the structure's order.", "Our tests had no ²H, and no ¹⁴N in a molecule. Where water or a CH₃, NH₃ or NH₄ group turns, a measured coupling is an average, and can be far smaller.", "The remaining notes are on the crystal's structure and ground state.", "In a crystal of molecules, the gap in r²SCAN+rVV10 was typically 35 to 45% narrower than by G₀W₀ in our tests."], "caution": "Some of these results are doubtful; see the notes after them.", "structure": {"cell": {"a": 5.966, "b": 7.512, "c": 14.754, "alpha": 90.32, "beta": 79.39, "gamma": 88.13}, "sites": [["C", "2i", 0.0007, 0.4158, 0.3408], ["C", "2i", 0.053, 0.4289, 0.7974], ["C", "2i", 0.0843, 0.4706, 0.2506], ["C", "2i", 0.152, 0.3108, 0.3875], ["C", "2i", 0.2031, 0.0725, 0.5862], ["C", "2i", 0.2227, 0.5347, 0.617], ["C", "2i", 0.2395, 0.0955, 0.1007], ["C", "2i", 0.2746, 0.3781, 0.7561], ["C", "2i", 0.2896, 0.9803, 0.2536], ["C", "2i", 0.3236, 0.1951, 0.0249], ["C", "2i", 0.3514, 0.4313, 0.6663], ["C", "2i", 0.3329, 0.7522, 0.9204], ["C", "2i", 0.3747, 0.0714, 0.1682], ["C", "2i", 0.4095, 0.8544, 0.8433], ["C", "2i", 0.466, 0.7266, 0.9876], ["H", "2i", -0.0119, 0.3872, 0.8671], ["H", "2i", 0.1264, 0.8273, 0.3969], ["H", "2i", 0.0745, 0.0358, 0.1076], ["H", "2i", 0.168, 0.6923, 0.9284], ["H", "2i", 0.258, 0.4327, 0.2185], ["H", "2i", 0.2904, 0.5733, 0.547], ["H", "2i", 0.3264, 0.2863, 0.3501], ["H", "2i", 0.3058, 0.8744, 0.7906], ["H", "2i", 0.3831, 0.2973, 0.792], ["H", "2i", 0.4043, 0.1132, 0.4602], ["H", "2i", 0.4138, 0.9362, 0.2954], ["H", "2i", 0.4092, 0.6498, 0.049], ["O", "2i", 0.3491, 0.979, 0.6147], ["N", "2i", 0.0109, 0.8921, 0.3649], ["N", "2i", 0.0736, 0.9704, 0.2823], ["N", "2i", 0.0878, 0.2473, 0.4684], ["N", "2i", 0.2497, 0.1493, 0.5015], ["F", "2i", 0.1955, 0.2172, 0.9586], ["F", "2i", 0.4355, 0.6242, 0.3761]], "relaxed_in": "r²SCAN+rVV10", "starting_structure": "a measured one from the Crystallography Open Database"}, "values": {"sites": {"C1": {"Vzz_1e21_V_per_m2": 2.61, "asymmetry": 0.35}, "C2": {"Vzz_1e21_V_per_m2": 2.96, "asymmetry": 0.13}, "C3": {"Vzz_1e21_V_per_m2": 2.62, "asymmetry": 0.19}, "C4": {"Vzz_1e21_V_per_m2": 2.22, "asymmetry": 0.43}, "C5": {"Vzz_1e21_V_per_m2": 2.16, "asymmetry": 0.51}, "C6": {"Vzz_1e21_V_per_m2": 2.21, "asymmetry": 0.12}, "C7": {"Vzz_1e21_V_per_m2": 2.25, "asymmetry": 0.11}, "C8": {"Vzz_1e21_V_per_m2": 2.28, "asymmetry": 0.26}, "C9": {"Vzz_1e21_V_per_m2": 2.38, "asymmetry": 0.42}, "C10": {"Vzz_1e21_V_per_m2": -4.49, "asymmetry": 0.86}, "C11": {"Vzz_1e21_V_per_m2": -4.5, "asymmetry": 0.93}, "C12": {"Vzz_1e21_V_per_m2": 3.01, "asymmetry": 0.11}, "C13": {"Vzz_1e21_V_per_m2": 2.65, "asymmetry": 0.32}, "C14": {"Vzz_1e21_V_per_m2": 2.82, "asymmetry": 0.13}, "C15": {"Vzz_1e21_V_per_m2": 2.21, "asymmetry": 0.3}, "H1": {"Vzz_1e21_V_per_m2": 2.91, "asymmetry": 0.06, "isotope": "2H", "quadrupole_coupling_size_MHz": 0.201, "highest_NQR_line_MHz": 0.154}, "H2": {"Vzz_1e21_V_per_m2": 3.36, "asymmetry": 0.19, "isotope": "2H", "quadrupole_coupling_size_MHz": 0.232, "highest_NQR_line_MHz": 0.185}, "H3": {"Vzz_1e21_V_per_m2": 2.86, "asymmetry": 0.06, "isotope": "2H", "quadrupole_coupling_size_MHz": 0.198, "highest_NQR_line_MHz": 0.151}, "H4": {"Vzz_1e21_V_per_m2": 2.9, "asymmetry": 0.06, "isotope": "2H", "quadrupole_coupling_size_MHz": 0.201, "highest_NQR_line_MHz": 0.154}, "H5": {"Vzz_1e21_V_per_m2": 2.85, "asymmetry": 0.08, "isotope": "2H", "quadrupole_coupling_size_MHz": 0.197, "highest_NQR_line_MHz": 0.151}, "H6": {"Vzz_1e21_V_per_m2": 2.86, "asymmetry": 0.06, "isotope": "2H", "quadrupole_coupling_size_MHz": 0.198, "highest_NQR_line_MHz": 0.151}, "H7": {"Vzz_1e21_V_per_m2": 2.63, "asymmetry": 0.09, "isotope": "2H", "quadrupole_coupling_size_MHz": 0.182, "highest_NQR_line_MHz": 0.141}, "H8": {"Vzz_1e21_V_per_m2": 2.71, "asymmetry": 0.07, "isotope": "2H", "quadrupole_coupling_size_MHz": 0.187, "highest_NQR_line_MHz": 0.144}, "H9": {"Vzz_1e21_V_per_m2": 2.92, "asymmetry": 0.06, "isotope": "2H", "quadrupole_coupling_size_MHz": 0.202, "highest_NQR_line_MHz": 0.155}, "H10": {"Vzz_1e21_V_per_m2": 2.59, "asymmetry": 0.27, "isotope": "2H", "quadrupole_coupling_size_MHz": 0.179, "highest_NQR_line_MHz": 0.146}, "H11": {"Vzz_1e21_V_per_m2": 2.57, "asymmetry": 0.09, "isotope": "2H", "quadrupole_coupling_size_MHz": 0.177, "highest_NQR_line_MHz": 0.137}, "H12": {"Vzz_1e21_V_per_m2": 2.91, "asymmetry": 0.07, "isotope": "2H", "quadrupole_coupling_size_MHz": 0.201, "highest_NQR_line_MHz": 0.155}, "O": {"Vzz_1e21_V_per_m2": -12.6, "asymmetry": 0.78, "isotope": "17O", "quadrupole_coupling_size_MHz": 7.8, "highest_NQR_line_MHz": 2.14}, "N1": {"Vzz_1e21_V_per_m2": -9.74, "asymmetry": 0.49, "Vzz_axis": "at 86° to the line to its nearest atom, an H", "isotope": "14N", "quadrupole_coupling_size_MHz": 4.81, "highest_NQR_line_MHz": 4.2}, "N2": {"Vzz_1e21_V_per_m2": -11.2, "asymmetry": 0.29, "Vzz_axis": "at 41° to its shortest bond (to C)", "isotope": "14N", "quadrupole_coupling_size_MHz": 5.56, "highest_NQR_line_MHz": 4.56}, "N3": {"Vzz_1e21_V_per_m2": -10.5, "asymmetry": 0.37, "Vzz_axis": "at 41° to its shortest bond (to C)", "isotope": "14N", "quadrupole_coupling_size_MHz": 5.17, "highest_NQR_line_MHz": 4.36}, "N4": {"Vzz_1e21_V_per_m2": -9.21, "asymmetry": 0.63, "Vzz_axis": "at 86° to the line to its nearest atom, an H", "isotope": "14N", "quadrupole_coupling_size_MHz": 4.55, "highest_NQR_line_MHz": 4.13}, "F1": {"Vzz_1e21_V_per_m2": 27.2, "asymmetry": 0.16}, "F2": {"Vzz_1e21_V_per_m2": 27.2, "asymmetry": 0.14}}}, "ground_state": {"method": "r²SCAN+rVV10", "program": "dft", "energy_above_hull_meV_per_atom": 326, "magnetic_order": "none"}, "notes_on_the_results": {"notes": ["By Löwdin's projections, N1's p orbital along the axis of Vzz holds 1.62 electrons, and the two across it 1.18 each on average; N2's p orbital along the axis of Vzz holds 1.58 electrons, and the two across it 1.08 each on average; N3's p orbital along the axis of Vzz holds 1.57 electrons, and the two across it 1.10 each on average. These counts move charge from anions to cations, so they compare only between sites with like neighbours, and to about 0.03 electron. In our tests such counts followed large changes of a gradient, but not always those of about 10%.", "Where the asymmetry is near 1, Vzz's sign and axis say little.", "The remaining notes are on the crystal's structure and ground state.", "Its volume ends 8% smaller than in the measured structure from which it began. The calculation leaves out thermal and zero-point expansion."]}, "run_times": {"this_property": ["r²SCAN+rVV10 single point with electric field gradients (68 atoms, 60 k-points): 22 s on 16 vCPUs (AMD EPYC).", "r²SCAN+rVV10 single point (68 atoms, 60 k-points): 41 s on 16 vCPUs (AMD EPYC).", "Together these used 17 vCPU-minutes."]}}